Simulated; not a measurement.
{"formula": "Bi4(P2Se6)3", "space_group": "P-1", "property": "point defect", "of": {"defect": "Sb on Se's site", "site": ["Se", "2i", 0.3886, 0.8322, 0.9267]}, "method": {"name": "r²SCAN+rVV10 supercell at one k-point, searched from several starting structures in PBEsol, corrected for its size, and set against HSE06's band edges", "program": "VASP 6.6.1, with our DFT code for the band edges and the permittivity, and pydefect 0.10.1 for the correction", "known_error": "Twenty-four acceptors' levels were 0.26 eV from measured ones on average, and mostly too deep; formation energies were 0.5 eV off for Schottky and Frenkel pairs, nearly all in halides, and a like calculation of neutral oxygen vacancies was 0.8 eV off."}, "notes": ["The remaining notes are on the crystal's structure and ground state.", "Without spin–orbit coupling, the gap in r²SCAN+rVV10 of a compound of Pb, Bi or Po can be far wider than the real one, as it is in PbTe and Bi₂Te₃.", "With spin–orbit coupling a gap in r²SCAN+rVV10 is usually too narrow, so it needn't be nearer the real one than the gap without."], "caution": "Some of these results are doubtful; see the notes after them.", "values": {"host_band_gap_eV": 2.04, "stable_charges": [3, 1, -1], "further_charges_may_be_stable": true, "transition_levels": [{"charges": "+3/+1", "above_valence_band_eV": 0.54, "below_conduction_band_eV": 1.5}, {"charges": "+1/-1", "above_valence_band_eV": 0.99, "below_conduction_band_eV": 1.05}], "formation_energy_with_fermi_level_at_valence_band_top_eV": {"+3": -0.61, "+1": 0.48, "0": 1.72, "-1": 2.46}, "formation_energy_with_fermi_level_in_mid_gap_eV": 1.44, "growth_for_these_energies": {"favours_the_defect": "most", "chemical_potentials_from_elements_at_0_K_eV": {"Sb": -0.41, "Se": -0.21}, "in_equilibrium_with": ["elemental P", "solid Bi₂Se₃ from the Materials Project", "solid Sb₂Se₃ from the Materials Project"]}, "capture_of_a_carrier": {"charge_before": 0, "captures": "electron", "zero_phonon_line_eV": 1.31, "relaxation_energy_eV": 0.34, "mean_phonon_energy_meV": 17, "huang_rhys_factor": 19.9, "classical_barrier_to_nonradiative_capture_eV": 0.69, "emission_peak_if_radiative_eV": 0.97, "emission_width_at_300_K_eV": 0.32}}, "structure": {"cell": {"a": 6.796, "b": 12.261, "c": 17.899, "alpha": 93.81, "beta": 90.43, "gamma": 91.58}, "sites": [["Bi", "2i", 0.0211, 0.1001, 0.1128], ["Bi", "2i", 0.0664, 0.4673, 0.8108], ["Bi", "2i", 0.4317, 0.9721, 0.3103], ["Bi", "2i", 0.4704, 0.6053, 0.6158], ["P", "2i", 0.0525, 0.1647, 0.7716], ["P", "2i", 0.0611, 0.4894, 0.4423], ["P", "2i", 0.0732, 0.8248, 0.113], ["P", "2i", 0.4278, 0.4131, 0.1512], ["P", "2i", 0.4308, 0.0792, 0.4872], ["P", "2i", 0.4523, 0.7468, 0.8197], ["Se", "2i", 0.1168, 0.9888, 0.7494], ["Se", "2i", 0.1203, 0.3179, 0.4193], ["Se", "2i", 0.1432, 0.6553, 0.0835], ["Se", "2i", 0.155, 0.3782, 0.0861], ["Se", "2i", 0.1593, 0.4362, 0.6271], ["Se", "2i", 0.1725, 0.7771, 0.3009], ["Se", "2i", 0.1651, 0.0294, 0.4216], ["Se", "2i", 0.1677, 0.1043, 0.9519], ["Se", "2i", 0.1986, 0.7008, 0.7463], ["Se", "2i", 0.3009, 0.1887, 0.244], ["Se", "2i", 0.3144, 0.2706, 0.779], ["Se", "2i", 0.3273, 0.9396, 0.114], ["Se", "2i", 0.3344, 0.5949, 0.446], ["Se", "2i", 0.3514, 0.8501, 0.5869], ["Se", "2i", 0.3552, 0.5102, 0.9203], ["Se", "2i", 0.3643, 0.1668, 0.5938], ["Se", "2i", 0.3753, 0.5095, 0.258], ["Se", "2i", 0.3886, 0.8322, 0.9267]], "relaxed_in": "r²SCAN+rVV10", "starting_structure": "a measured one from the Crystallography Open Database"}, "ground_state": {"method": "r²SCAN+rVV10", "program": "our DFT code", "energy_above_hull_meV_per_atom": 0, "magnetic_order": "none"}, "notes_on_the_results": {"notes": ["Charges from +3 to −1 were calculated, in a supercell of 112 atoms whose images lie 13.6 Å apart. There, at one mean-value k-point, away from Γ, VASP relaxed 21 defect structures with PBEsol, and then, with r²SCAN+rVV10, the best at each charge that the defect held. A relaxation stops, often at its first step in the second functional, once it is predicted to gain under 4 meV more in the first or 8 meV in the second, and that gain is counted. One that runs out of steps may have up to 50 meV left. The size correction (after Kumagai and Oba) uses a static permittivity of 22 to 40 by axis. Of three sites it is on the one that is lowest at a charge of −1, by 0.30 and 0.53 eV in PBEsol. Its other charges were started only there, and on another site its levels may differ. Of the 18 sites that Se has, only three were calculated.", "Aligned by the mean electrostatic potential, HSE06's valence-band top lies 0.26 eV below r²SCAN+rVV10's, and its conduction-band bottom 0.15 eV above r²SCAN+rVV10's, whose gap is 1.63 eV with the supercell's settings. These values leave out spin–orbit coupling, which narrows the ground state's gap by 0.39 eV. Unless it is said below, a deep level stays put while those edges move, so its depth changes by that edge's shift.", "The level (+3/+1) takes more than one electron at once (negative U), and there the charge +2 lies 0.19 eV higher. The level (+1/−1) takes more than one electron at once (negative U), and there the charge 0 lies 0.26 eV higher. It isn't clear whether one of its orbitals shifts with a band edge from r²SCAN to HSE06, which leaves its deepest level unsettled.", "At a charge of −1, it has 1 P at 2.59 Å, 1 Se at 2.60 Å and 1 Bi at 3.12 Å, where Se had 1 P at 2.17 Å and 1 Bi at 3.02 Å, and lies 0.4 Å off the site, and one Se atom has moved 1.1 Å towards the defect's site. At a charge of +1, it has 4 Se at 2.66 to 3.23 Å, 1 Bi at 3.05 Å and 1 P at 3.20 Å, where Se had 1 P at 2.17 Å and 1 Bi at 3.02 Å, and lies 1.6 Å off the site, and one Bi atom has moved 1.1 Å away from the defect's site. At a charge of +3, it has 4 Se at 2.66 to 2.99 Å, where Se had 1 P at 2.17 Å (of which 1 P is now 4.10 Å away), and lies 2.4 Å off the site, and one Se atom has moved 0.9 Å away from the defect's site.", "At a charge of 0 the defect can capture an electron from the conduction-band bottom, which frees 1.31 eV. The atoms then move, by 7.1 amu^½ Å in mass-weighted distance, and give 0.34 eV to phonons, so the emission peaks at 0.97 eV. Of that relaxation, 0.10 eV is the correction for the cell's size, mostly for the ions' polarisation beyond it. The motion and its forces are only those within the cell. By the forces that set off that motion, the phonons' mean energy is 17 meV, and so the Huang–Rhys factor is 20. That makes the band 0.18 eV wide at half its height in the cold, and 0.32 eV at 300 K. The two states' parabolas cross 0.69 eV up, which is the classical barrier to capture without light. Any error in HSE06's gap passes into these energies. This capture is at the level (0/−1), 0.73 eV above the valence-band top and 1.31 eV below the conduction-band bottom. That isn't among the levels above, since the state at a charge of 0 misses being stable by 0.26 eV where it comes nearest. In that state, with one unpaired electron and 35% of the atoms' spin on one Sb, it has 1 Se at 2.54 Å and 1 P at 2.60 Å, where Se had 1 P at 2.17 Å, and lies 0.3 Å off the site, and one Se atom has moved 1.1 Å towards the defect's site. Stiff modes rule the phonons' mean energy, so the Huang–Rhys factor is a lower bound. In our tests in GaN, this method's emission peaks were 0.15 to 0.9 eV too low.", "These numbers aren't settled, and are only for information. With the Fermi level at the valence-band top, the formation energy came out at 0.13 eV at a charge of +2.", "With the Fermi level less than 0.20 eV above the valence-band top its energy is below zero, so it would form until it had pushed the Fermi level back.", "At a charge of +3 it has moved so far that it is really an interstitial beside a vacancy. Only the nearest neighbours are listed, so longer bonds may be left out.", "Another form of this crystal is 1 meV per atom lower, so this one may be unstable to a distortion that this supercell can't hold.", "The remaining notes are on the crystal's structure and ground state.", "The ground state's band edges weren't searched for again with spin–orbit coupling, so its gap with that may be too wide."]}, "run_times": {"this_property": ["Our DFT code, r²SCAN single point, 2 runs (56 atoms): 22 s (6 k-points) and 65 s (30 k-points) on 16 vCPUs (AMD EPYC).", "Our DFT code, r²SCAN single point with band energies, 4 runs (56 atoms): from 45 s (18 k-points, bands at 4 k-points) to 2.5 min (6 k-points, bands at 70 k-points) on 16 vCPUs (AMD EPYC), summing to 6.3 min.", "Our DFT code, HSE06 single point with band energies (56 atoms, 4 k-points, bands at 3 k-points): 31 min on 32 vCPUs (AMD EPYC).", "Our DFT code, r²SCAN DFPT Γ-point phonons, permittivity and Born charges with their ground state (56 atoms, 12 k-points, further k-points of its own for the field's response): 33 min on 16 vCPUs (AMD EPYC).", "pydefect, finite-size charge corrections, 51 runs: 2 to 6 s each on 4 vCPUs, summing to 2.8 min.", "Its runs, timed or not, include those on the perfect crystal, and any on an element, but not those behind its hull of competing phases."]}}